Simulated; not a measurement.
{"material": "amorphous SiO₂/largely crystalline HfO₂ with an oxide layer of 75% Ag and 25% B", "family": "dipole layers between amorphous silica and largely crystalline hafnia", "design": {"dopant": "B", "codopant": "Ag", "share": 75}, "added_cations_1e14_per_cm2": {"Ag": 5.44, "B": 1.81}, "method": "Learned potentials made this structure. NEP89 quenched the two films, and PET-MAD relaxed them, and then, with every mass set to 25 u, melted the middle of the stack at 5000 K, held it at 3200 K for 4.5 ps, cooled it to 1400 K in 9 ps and then to 100 K, and relaxed it. r²SCAN at 500 eV (PAW, Γ point, dipole correction) then relaxed it for up to 12 steps, towards 0.12 eV/Å. Atoms tagged 0 stayed where the potentials put them, and those tagged 2 moved as one body. The undoped stacks' and crystalline oxides' values were calculated beforehand in the DFT code, with the same PAW files. A threshold shift is the vacuum step of a blank, which is the same stack with a layer of HfO₂, less this stack's.", "check_against_measurements": "This method missed its check: for six elements, differences between mean shifts were 0.32 V off, where 0.25 was allowed and predicting no change gives 0.44. That supports a large change's direction, and not its size. The other quantities are unchecked. No measured shift was compared for Ag. No measured shift was compared for B.", "limits": "There is no silicon channel, gate metal or fixed charge, and the layer was put at the interface by hand. The potentials have no explicit long-range electrostatics. PET-MAD's energies favour large dipoles more than r²SCAN's do, so it probably exaggerates differences between layers. The slab's free faces can set its gap. The melt's height is fixed by an assumed volume for each oxide, which the added thickness mostly repeats.", "note": "This is one small glass. Its step scatters from glass to glass by 0.6 to 1.2 V, depending on the layer, so only the mean of many is a prediction. A state's shares are as the DFT code divides it among the atoms, and another division would give other shares.", "zero_of_the_shifts": "The blank only adds HfO₂ to HfO₂, which should shift nothing, yet its vacuum step lies 0.26 ± 0.05 V from that of the stack with no layer, for an unknown cause. So the zero of these shifts is unsure by about that much, and those from the blank were mostly more negative than the measured ones.", "threshold_shift_of_all_cells_V": {"mean": -0.777, "standard_error": 0.094, "cells": 124, "mean_from_the_stack_with_no_layer": -0.51}, "r2SCAN": {"vacuum_step_hafnia_less_silica_eV": 0.402, "slab_gap_eV": 1.041, "highest_filled_state_shares": {"O": 0.41, "Si": 0.01, "Hf": 0.02, "Ag": 0.55, "B": 0.0}, "lowest_empty_state_shares": {"O": 0.4, "Si": 0.05, "Hf": 0.0, "Ag": 0.56, "B": 0.0}, "threshold_shift_V": -1.136, "largest_force_left_eV_per_angstrom": 0.505, "dopants": {"Ag": {"effective_coordination_number": 3.29, "oxygen_bond_angstrom": 2.356, "share_of_its_oxygens_on_Si": 0.5, "share_of_its_oxygens_on_Hf": 0.62}, "B": {"effective_coordination_number": 2.96, "oxygen_bond_angstrom": 1.371, "share_of_its_oxygens_on_Si": 0.5, "share_of_its_oxygens_on_Hf": 0.5}}, "Si_O_Si_bridges": 42, "oxygens_on_one_Si": 12, "O_O_bonds": 0}, "structure_from_the_learned_potentials": {"cell_angstrom": [10.5, 10.5, 29.0], "elements": "O O Si O O O O O O O Si O O O Si Si O O Si Si O O Si Si O O Si O Si Si O Si Si Si Si Si O Si Si O Si O Si O O O O O Si O O O O O O Si O O O O O O O Si O O Si O O O O O O Hf Hf Hf O O O Hf O O O O O Hf O O O Hf Hf Hf O O O Hf O O O O O Hf O O O O O O O Hf O O O O Hf O Hf O O Hf Hf O O O Hf O O O O O Hf O Hf Hf Hf Hf O Hf O O O Hf O Hf Ag O Ag B Ag O Ag O Ag O B Ag O O", "tags": "10100010110100101111011010000011100011111111101011110000100000100001011122112221211122111112122221211212212122121111121221112222222111121112222111111111111111", "positions_angstrom": [[8.455, 9.016, 10.097], [10.096, 2.97, 6.237], [1.157, 9.669, 11.388], [10.276, 7.886, 8.36], [8.275, 9.634, 7.716], [0.673, 5.413, 7.478], [8.334, 4.726, 10.65], [6.567, 9.819, 5.572], [1.082, 6.331, 9.928], [0.884, 0.552, 12.183], [7.968, 6.648, 6.586], [7.264, 3.155, 15.222], [10.433, 0.871, 7.781], [6.603, 4.826, 8.578], [6.348, 7.623, 12.798], [10.237, 1.318, 6.226], [5.467, 1.741, 13.888], [9.739, 2.107, 13.728], [6.937, 7.599, 15.762], [2.281, 5.511, 10.634], [8.426, 7.992, 5.73], [3.343, 2.614, 11.349], [5.754, 2.497, 15.274], [3.906, 7.888, 8.136], [3.441, 6.589, 11.036], [9.047, 0.356, 5.602], [1.273, 0.52, 8.612], [5.052, 3.951, 6.756], [8.095, 9.594, 6.104], [8.754, 8.41, 8.668], [7.464, 2.693, 9.87], [3.825, 8.155, 11.098], [3.078, 2.825, 9.777], [2.573, 0.771, 6.072], [4.541, 2.48, 7.207], [5.128, 10.182, 6.237], [2.62, 9.062, 11.726], [9.954, 1.352, 12.373], [8.895, 9.076, 11.665], [6.244, 8.171, 14.315], [6.861, 4.26, 10.054], [5.17, 8.391, 11.958], [2.939, 3.637, 12.629], [2.799, 4.414, 9.537], [1.856, 4.709, 11.951], [2.347, 10.496, 7.508], [6.356, 6.128, 15.864], [4.578, 6.407, 7.987], [9.02, 3.323, 10.106], [9.858, 2.358, 11.052], [5.622, 4.377, 11.033], [6.256, 8.742, 16.799], [7.896, 7.128, 8.155], [5.435, 1.147, 6.919], [3.135, 2.264, 6.411], [9.962, 4.317, 7.199], [8.808, 0.14, 12.126], [4.354, 2.448, 8.813], [2.32, 7.533, 7.897], [6.473, 6.124, 6.228], [8.878, 5.3, 6.476], [1.109, 0.936, 5.392], [4.105, 8.61, 9.569], [0.96, 6.769, 8.372], [9.624, 3.639, 8.646], [4.681, 8.892, 7.122], [5.628, 5.337, 7.379], [1.845, 1.895, 9.265], [3.78, 10.468, 5.313], [10.454, 8.635, 11.769], [2.335, 2.836, 13.807], [1.039, 9.948, 9.781], [5.72, 5.661, 21.677], [6.974, 2.159, 23.258], [7.233, 5.853, 19.645], [7.922, 2.177, 19.602], [8.443, 5.663, 21.863], [5.72, 2.159, 21.676], [5.682, 0.41, 23.633], [1.91, 10.177, 16.953], [5.681, 7.416, 23.632], [1.549, 3.684, 19.253], [6.137, 6.048, 12.62], [3.424, 9.496, 18.258], [0.428, 3.911, 23.624], [9.559, 7.411, 22.151], [0.737, 9.029, 15.864], [6.896, 0.351, 19.227], [8.524, 7.665, 15.751], [10.083, 8.006, 17.022], [7.245, 0.174, 17.117], [6.977, 9.158, 23.258], [6.946, 3.848, 19.818], [3.195, 2.162, 21.872], [5.723, 9.156, 21.674], [9.557, 3.911, 22.15], [0.428, 0.41, 23.625], [6.556, 7.912, 19.433], [8.444, 9.16, 21.864], [0.818, 8.923, 18.516], [7.84, 8.1, 12.363], [4.307, 7.414, 22.162], [5.735, 1.451, 16.591], [8.124, 7.409, 23.681], [2.869, 3.911, 23.684], [3.684, 7.612, 20.014], [5.681, 3.913, 23.633], [9.644, 3.328, 19.786], [8.122, 3.911, 23.676], [1.719, 9.16, 23.258], [2.154, 0.501, 20.142], [0.427, 7.411, 23.625], [8.996, 7.399, 20.121], [3.894, 7.118, 16.728], [4.788, 7.915, 18.348], [8.38, 0.442, 15.544], [10.33, 4.686, 18.141], [0.47, 5.655, 21.668], [4.702, 3.664, 15.613], [1.721, 5.659, 23.257], [6.976, 5.661, 23.258], [4.256, 4.6, 12.934], [8.31, 1.951, 17.656], [3.197, 4.36, 17.751], [9.558, 0.412, 22.152], [3.192, 9.164, 21.872], [2.868, 0.412, 23.687], [3.193, 5.663, 21.871], [0.467, 2.159, 21.67], [8.124, 0.41, 23.68], [4.308, 0.412, 22.163], [9.487, 0.56, 20.07], [8.984, 2.382, 15.618], [4.722, 5.323, 16.73], [8.082, 9.147, 19.731], [4.309, 3.913, 22.161], [10.259, 3.649, 16.507], [0.742, 1.78, 19.557], [3.889, 3.77, 19.955], [0.469, 9.156, 21.67], [8.44, 2.16, 21.864], [1.721, 2.16, 23.256], [2.867, 7.411, 23.685], [2.178, 9.052, 19.875], [2.143, 2.96, 16.007], [3.055, 0.28, 15.56], [7.208, 0.833, 8.81], [2.916, 3.977, 19.033], [3.458, 0.768, 13.47], [8.709, 9.327, 17.894], [4.145, 8.981, 15.17], [5.536, 5.886, 18.47], [6.89, 0.128, 13.789], [8.522, 5.475, 18.264], [5.323, 5.01, 12.234], [5.136, 2.601, 18.468], [0.54, 6.357, 17.502], [0.984, 1.291, 17.64]]}, "structure_after_r2SCAN": {"cell_angstrom": [10.5, 10.5, 29.0], "elements": "O O Si O O O O O O O Si O O O Si Si O O Si Si O O Si Si O O Si O Si Si O Si Si Si Si Si O Si Si O Si O Si O O O O O Si O O O O O O Si O O O O O O O Si O O Si O O O O O O Hf Hf Hf O O O Hf O O O O O Hf O O O Hf Hf Hf O O O Hf O O O O O Hf O O O O O O O Hf O O O O Hf O Hf O O Hf Hf O O O Hf O O O O O Hf O Hf Hf Hf Hf O Hf O O O Hf O Hf Ag O Ag B Ag O Ag O Ag O B Ag O O", "tags": "10100010110100101111011010000011100011111111101011110000100000100001011122112221211122111112122221211212212122121111121221112222222111121112222111111111111111", "positions_angstrom": [[8.392, 8.953, 10.122], [10.096, 2.97, 6.237], [1.146, 9.636, 11.388], [10.276, 7.886, 8.36], [8.275, 9.634, 7.716], [0.673, 5.413, 7.478], [8.29, 4.638, 10.648], [6.567, 9.819, 5.572], [1.073, 6.312, 9.925], [0.816, 0.497, 12.182], [7.968, 6.648, 6.586], [7.179, 2.883, 15.324], [10.433, 0.871, 7.781], [6.603, 4.826, 8.578], [6.321, 7.512, 12.801], [10.237, 1.318, 6.226], [5.433, 1.72, 13.707], [9.622, 1.892, 13.822], [6.497, 7.307, 15.806], [2.263, 5.474, 10.633], [8.426, 7.992, 5.73], [3.322, 2.56, 11.323], [5.65, 2.293, 15.228], [3.906, 7.888, 8.136], [3.428, 6.549, 11.017], [9.047, 0.356, 5.602], [1.273, 0.52, 8.612], [5.052, 3.951, 6.756], [8.095, 9.594, 6.104], [8.754, 8.41, 8.668], [7.439, 2.631, 9.752], [3.816, 8.112, 11.093], [3.07, 2.815, 9.765], [2.573, 0.771, 6.072], [4.541, 2.48, 7.207], [5.128, 10.182, 6.237], [2.603, 9.008, 11.697], [9.888, 1.265, 12.413], [8.882, 8.972, 11.702], [6.148, 8.04, 14.306], [6.83, 4.181, 10.028], [5.201, 8.306, 11.9], [2.908, 3.542, 12.613], [2.785, 4.4, 9.517], [1.842, 4.643, 11.93], [2.347, 10.496, 7.508], [5.708, 5.933, 15.695], [4.578, 6.407, 7.987], [8.982, 3.254, 10.081], [9.756, 2.296, 11.096], [5.59, 4.268, 11.008], [5.768, 8.453, 16.806], [7.896, 7.128, 8.155], [5.435, 1.147, 6.919], [3.135, 2.264, 6.411], [9.962, 4.317, 7.199], [8.739, 0.052, 12.097], [4.354, 2.448, 8.813], [2.32, 7.533, 7.897], [6.473, 6.124, 6.228], [8.878, 5.3, 6.476], [1.109, 0.936, 5.392], [4.118, 8.595, 9.57], [0.96, 6.769, 8.372], [9.624, 3.639, 8.646], [4.681, 8.892, 7.122], [5.628, 5.337, 7.379], [1.83, 1.905, 9.241], [3.78, 10.468, 5.313], [10.445, 8.572, 11.737], [2.275, 2.761, 13.786], [1.042, 9.943, 9.779], [5.304, 5.317, 21.722], [6.558, 1.815, 23.303], [6.821, 5.545, 19.633], [7.492, 1.841, 19.676], [8.027, 5.319, 21.909], [5.304, 1.816, 21.721], [5.266, 0.066, 23.678], [1.261, 9.665, 16.962], [5.265, 7.072, 23.678], [1.182, 3.218, 19.257], [6.123, 5.944, 12.563], [2.878, 9.114, 18.233], [0.012, 3.568, 23.67], [9.143, 7.068, 22.196], [0.082, 8.374, 16.11], [6.417, 0.067, 19.249], [8.055, 7.158, 16.05], [9.532, 7.432, 17.42], [6.925, -0.144, 17.15], [6.56, 8.814, 23.303], [6.551, 3.54, 19.801], [2.779, 1.818, 21.918], [5.307, 8.813, 21.72], [9.141, 3.568, 22.195], [0.012, 0.067, 23.671], [6.043, 7.56, 19.468], [8.028, 8.817, 21.91], [0.276, 8.577, 18.71], [7.835, 7.987, 12.392], [3.891, 7.07, 22.208], [5.486, 1.117, 16.418], [7.708, 7.066, 23.726], [2.453, 3.568, 23.73], [3.26, 7.283, 20.049], [5.265, 3.57, 23.678], [9.232, 2.999, 19.882], [7.706, 3.568, 23.722], [1.303, 8.816, 23.303], [1.738, 0.163, 20.17], [0.011, 7.068, 23.671], [8.5, 7.088, 20.146], [3.33, 6.76, 16.796], [4.292, 7.578, 18.35], [8.13, 0.082, 15.612], [9.963, 4.288, 18.295], [0.054, 5.312, 21.714], [4.556, 3.402, 15.591], [1.305, 5.315, 23.302], [6.56, 5.318, 23.303], [4.224, 4.517, 12.914], [7.974, 1.608, 17.734], [2.878, 3.825, 17.754], [9.142, 0.068, 22.197], [2.776, 8.82, 21.918], [2.452, 0.068, 23.733], [2.777, 5.319, 21.916], [0.051, 1.816, 21.716], [7.708, 0.066, 23.725], [3.892, 0.068, 22.209], [9.017, 0.228, 20.129], [8.828, 1.993, 15.749], [4.251, 5.006, 16.716], [7.497, 8.832, 19.849], [3.893, 3.57, 22.206], [10.021, 3.367, 16.586], [0.292, 1.363, 19.574], [3.495, 3.429, 20.012], [0.053, 8.813, 21.716], [8.024, 1.817, 21.909], [1.305, 1.817, 23.302], [2.451, 7.068, 23.731], [1.741, 8.71, 19.939], [1.735, 2.774, 15.928], [2.182, -0.313, 15.378], [6.958, 0.4, 10.06], [2.549, 3.523, 19.065], [3.533, 0.688, 14.155], [8.194, 8.959, 18.033], [3.714, 8.62, 15.281], [5.158, 5.551, 18.389], [6.622, -0.118, 13.852], [8.182, 5.238, 18.28], [5.291, 4.909, 12.211], [4.845, 2.318, 18.415], [0.295, 5.955, 17.909], [0.376, 0.827, 17.64]]}, "run_times": ["melt and quench of 2 cells with the learned potential PET-MAD, 64 runs (158 atoms): 3,214 to 6,331 s each on 4 vCPUs (AMD EPYC, Intel Xeon).", "r²SCAN relaxation, 126 runs (158 atoms): 135 to 856 s each on 16 vCPUs (AMD EPYC, Intel Xeon).", "HSE06 single point, 4 runs (158 atoms): 378 to 540 s each on 16 vCPUs (AMD EPYC)."]}